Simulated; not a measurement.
{"subject": "Diffusion of Ar along the coincidence interface of Ir(111) with Ti-terminated TiN(111)", "series": ["Solutes and the host's own atoms diffusing along the coincidence interface of Ir(111) with Ti-terminated TiN(111), in which the moving element changes", "Diffusion of Ar along interfaces of Ir (fcc), in which the liner or cap changes"], "method": "Plane-wave PAW r²SCAN, at a cutoff of 570 eV, with no spin–orbit coupling, zero-point energy, tunnelling or entropy. The periodic cell has 187 sites and one defect, 10.9 Å from its images. Its size is fixed, as are the atoms at its second interface, 13.4 Å away through the Ir and 9.4 Å on the other side. The perfect crystal's cell has 108 sites, and meshes that are about as dense. A learned potential proposed the defect's forms and the hops between them, some of several atoms at once, from 4.5 Å into the Ir, where heights are negative, to 1.0 Å beyond the interface. The guest wasn't tried on the sites of the TiN or inside that, where it may lie lower. An optimiser of ours then relaxed on r²SCAN's forces the forms that might be lowest, and the forms and saddles of the lowest routes, aiming at 0.03 eV/Å, on 4 k-points and with a Gaussian smearing of 0.25 eV. Those runs had no spin. It passed by those of the host's hops that the potential, corrected by the case's DFT results, put about 0.3 eV or more under their route's top. Hops in which atoms pass from site to site in a ring round the cell were left out. Each relaxed hop was traced from end to end, in steps that move no atom by more than about 1 Å, so a short one may have no points but its ends and its top. No frequencies were calculated. Each energy is a single point on 25 k-points, with a search for lower electronic states, extrapolated from a smearing of 0.15 eV. There the program solves a few k-points and interpolates to the rest, and the search's trials take a coarser mesh. The other methods are such single points on r²SCAN's deciding structures, on 25 k-points, scaled to their own volume of Ir: PBEsol (480 eV, lengths × 0.9959) and RPBE (480 eV, lengths × 1.011). Lengths, charges and moments are r²SCAN's. A route is a chain of hops that carries Ar on without end, at least partly along the named direction, and its migration barrier is its highest point over that defect's lowest form. A guest and its vacancy or extra atom travel together, within about half the cell's width, so routes on which they part are left out. Each activation energy counts from the lowest state in its own cell, so where the interface binds the mover it can have a higher one than the crystal and still carry more. An activation energy adds the cost of forming that defect from the lowest state of Ar in the same cell, with the host's atoms taken from or given to the perfect crystal.", "known_errors": "In random cases without a gap, a second search, twice as hard and on another potential, changed the easiest direction's value by 0.03 eV on average (2% of the mean value), and by over 0.1 eV in 4 of 32, and the other direction's by 0.02 eV on average (1% of the mean value), and by over 0.1 eV in 3 of 32. In tests, mostly of metals' grain boundaries, a new search in a cell of about twice the area changed the easiest direction's value by 0.15 eV on average (8% of the mean value), and by over 0.1 eV in 7 of 12, and the other direction's by 0.13 eV on average (6% of the mean value), and by over 0.1 eV in 3 of 11. One ordered boundary or interface at 0 K isn't a real one, which is more disordered and has many routes.", "lab_check": "This sort missed its lab check, of activation energies along wires' interfaces. Differences between liners or caps were off by 0.39 eV, or 128% of their measured size. Real liners and caps are often amorphous, and ours are crystals.", "clean_interface": {"method": "r²SCAN", "surface_cells_of_wire_and_partner": [16, 13], "angle_between_their_shortest_lattice_vectors_deg": 13.9, "wire_strain_percent": 0, "partner_principal_strains_percent": [0.8, 0.8], "wire_thickness_A": 13.4, "partner_thickness_A": 9.4, "wire_atoms_in_a_full_layer": 16, "wire_atoms_added_at_the_interface": 0, "wires_outer_layers": [{"atoms": 16, "spacing_from_the_partners_first_layer_A": 2.2}], "pairs_across_the_interface": {"Ir-N": {"shortest_A": 3.36}, "Ir-Ti": {"shortest_A": 2.41, "within_3.61_A": {"pairs_per_nm2": 46.9, "mean_A": 2.88}}}, "work_of_separation_J_m2": 5.85, "work_of_parting_one_layer_within_the_wire_J_m2": 3.65, "found_by": "learned potentials' searches over translations and the number of the wire's atoms, with the lowest forms relaxed in r²SCAN. The orientation and termination were chosen, and the interface was kept sharp."}, "doubts": ["Some of these results are doubtful; see the notes after them."], "in_the_perfect_crystal": [{"defect": "Ar on a site", "searched": {"PET-MAD": {"starts": 5, "forms": 1}, "r²SCAN": {"forms": 1}}, "forms": [{"form": "A", "Ar": {"neighbours_A": {"Ir": [2.8, 2.8, 2.8, 2.8, 2.8, 2.8, 2.8, 2.8, 2.8, 2.8, 2.8, 2.8]}, "next_atom_beyond_those_A": 3.81, "Voronoi_volume_A3": 15.5, "from_the_nearest_Ir_site_A": 0.0, "Bader_charge_e": -0.08}, "over_the_lowest_form_eV": {"r²SCAN": 0.0}}], "lowest_form_over_the_lowest_state_of_Ar_here_eV": {"r²SCAN": 0.14, "PBEsol": 0.0, "RPBE": 0.05}}, {"defect": "Ar in place of Ir, with one Ir vacancy", "searched": {"PET-MAD": {"starts": 20, "forms": 5, "paths": 8}, "r²SCAN": {"forms": 2, "paths": 1}}, "forms": [{"form": "A", "Ar": {"neighbours_A": {"Ir": [2.49, 2.49, 2.49, 2.49]}, "next_atom_beyond_those_A": 3.08, "Voronoi_volume_A3": 18.5, "from_the_nearest_Ir_site_A": 1.36, "Bader_charge_e": -0.04}, "emptiest_Ir_site_before_it_was_emptied": {"neighbours_A": {"Ir": [2.72, 2.72, 2.72, 2.72, 2.72, 2.72, 2.72, 2.72, 2.72, 2.72, 2.72, 2.72]}, "next_atom_beyond_those_A": 3.84, "Voronoi_volume_A3": 14.2}, "nearest_atom_to_that_site_now_A": 1.36, "Ar_to_that_A": 1.36, "over_the_lowest_form_eV": {"r²SCAN": 0.0}}, {"form": "B", "Ar": {"neighbours_A": {"Ir": [2.77, 2.77, 2.78, 2.78, 2.78, 2.8, 2.8, 2.82, 2.82, 2.83, 2.85, 2.85]}, "next_atom_beyond_those_A": 3.75, "Voronoi_volume_A3": 15.6, "from_the_nearest_Ir_site_A": 0.08, "Bader_charge_e": -0.07}, "emptiest_Ir_site_before_it_was_emptied": {"neighbours_A": {"Ir": [2.72, 2.72, 2.72, 2.72, 2.72, 2.72, 2.72, 2.72, 2.72, 2.72, 2.72, 2.72]}, "next_atom_beyond_those_A": 3.84, "Voronoi_volume_A3": 14.2}, "nearest_atom_to_that_site_now_A": 2.59, "Ar_to_that_A": 4.63, "over_the_lowest_form_eV": {"r²SCAN": 1.69}}], "lowest_form_over_the_lowest_state_of_Ar_here_eV": {"r²SCAN": 0.0, "PBEsol": 0.19, "RPBE": 0.0}, "main_hops": [{"hop": 1, "between_forms": ["A", "B"], "atoms_that_move_A": [["Ir", 2.56], ["Ar", 1.29]], "Ar_at_the_top": {"neighbours_A": {"Ir": [2.5, 2.51, 2.67, 2.72, 2.86, 2.89, 2.95, 3.01, 3.02]}, "next_atom_beyond_those_A": 3.14, "Voronoi_volume_A3": 16.6, "Bader_charge_e": -0.06}, "top_over_its_two_ends_eV": {"r²SCAN": [3.17, 1.48]}, "top_over_the_lowest_form_eV": {"r²SCAN": 3.17}}], "lowest_route_in_any_direction": {"hops_in_a_repeat": 4, "repeat_A": 2.72, "highest_hop": 1, "migration_barrier_eV": {"r²SCAN": 3.17, "PBEsol": 3.27, "RPBE": 2.95}}}, {"defect": "Ar as an interstitial, or on a site beside an interstitial Ir atom", "not_calculated": "The learned potential put this defect's forms, and any routes that it found, over 1 eV above another's."}], "at_the_interface": [{"defect": "Ar on a site", "searched": {"PET-MAD": {"starts": 28, "forms": 12}, "r²SCAN": {"forms": 3}}, "forms": [{"form": "A", "Ar": {"height_A": -0.61, "neighbours_A": {"Ti": [2.31, 2.52, 2.99], "Ir": [2.74, 2.83, 2.85, 2.91, 2.92, 2.95], "N": [2.91]}, "next_atom_beyond_those_A": 3.14, "Voronoi_volume_A3": 16.0, "from_the_nearest_Ir_site_A": 0.47, "Bader_charge_e": -0.18}, "over_the_lowest_form_eV": {"r²SCAN": 0.0}}], "lowest_form_over_the_lowest_state_of_Ar_here_eV": {"r²SCAN": 0.44, "PBEsol": 0.25, "RPBE": 0.4}}, {"defect": "Ar in place of Ir, with one Ir vacancy", "searched": {"PET-MAD": {"starts": 292, "forms": 217, "paths": 849}, "r²SCAN": {"forms": 13, "paths": 12, "further_tops_looked_at": 13}}, "forms": [{"form": "A", "Ar": {"height_A": -0.77, "neighbours_A": {"Ti": [2.46, 2.51], "Ir": [2.57, 2.59, 2.81], "N": [3.06]}, "next_atom_beyond_those_A": 3.24, "Voronoi_volume_A3": 18.5, "from_the_nearest_Ir_site_A": 1.26, "Bader_charge_e": -0.17}, "emptiest_Ir_site_before_it_was_emptied": {"height_A": -1.22, "neighbours_A": {"Ti": [2.41], "Ir": [2.67, 2.67, 2.67, 2.69, 2.69, 2.7, 2.72, 2.73, 2.74]}, "next_atom_beyond_those_A": 3.47, "Voronoi_volume_A3": 14.5}, "nearest_atom_to_that_site_now_A": 1.56, "Ar_to_that_A": 1.56, "over_the_lowest_form_eV": {"r²SCAN": 0.0}}, {"form": "B", "Ar": {"height_A": -0.86, "neighbours_A": {"Ti": [2.33], "Ir": [2.53, 2.6, 2.72]}, "next_atom_beyond_those_A": 3.02, "Voronoi_volume_A3": 19.3, "from_the_nearest_Ir_site_A": 1.24, "Bader_charge_e": -0.14}, "emptiest_Ir_site_before_it_was_emptied": {"height_A": -1.04, "neighbours_A": {"Ti": [2.63, 2.66, 3.02], "Ir": [2.66, 2.69, 2.69, 2.71, 2.74, 2.78, 2.79, 2.81, 2.82]}, "next_atom_beyond_those_A": 3.56, "Voronoi_volume_A3": 14.6}, "nearest_atom_to_that_site_now_A": 1.48, "Ar_to_that_A": 1.48, "over_the_lowest_form_eV": {"r²SCAN": 1.8}}, {"form": "C", "Ar": {"height_A": -0.51, "neighbours_A": {"Ti": [2.38, 2.4]}, "next_atom_beyond_those_A": 2.73, "Voronoi_volume_A3": 16.3, "from_the_nearest_Ir_site_A": 0.54, "Bader_charge_e": -0.19}, "emptiest_Ir_site_before_it_was_emptied": {"height_A": -1.08, "neighbours_A": {"Ti": [2.52, 2.81], "Ir": [2.66, 2.71, 2.72, 2.74, 2.76, 2.76, 2.77, 2.78, 2.8]}, "next_atom_beyond_those_A": 3.22, "Voronoi_volume_A3": 14.8}, "nearest_atom_to_that_site_now_A": 2.29, "Ar_to_that_A": 5.34, "over_the_lowest_form_eV": {"r²SCAN": 2.36}}], "lowest_form_over_the_lowest_state_of_Ar_here_eV": {"r²SCAN": 0.0, "PBEsol": 0.0, "RPBE": 0.0}, "main_hops": [{"hop": 1, "between_forms": ["C", "one that isn't listed"], "atoms_that_move_A": [["Ir", 2.72]], "Ir_at_the_top": {"height_A": -0.8, "neighbours_A": {"Ti": [2.32, 2.54, 2.72], "Ir": [2.52, 2.54, 2.69]}, "next_atom_beyond_those_A": 3.17, "Voronoi_volume_A3": 16.9, "Bader_charge_e": -0.76}, "top_over_the_lowest_form_eV": {"r²SCAN": 3.3}}, {"hop": 2, "between_forms": ["C", "B"], "atoms_that_move_A": [["Ir", 2.17], ["Ar", 1.47]], "Ar_at_the_top": {"height_A": -0.66, "neighbours_A": {"Ti": [2.36, 2.73, 2.74], "Ir": [2.67, 2.72, 2.97, 2.98, 3.14]}, "next_atom_beyond_those_A": 3.2, "Voronoi_volume_A3": 17.6, "Bader_charge_e": -0.17}, "top_over_its_two_ends_eV": {"r²SCAN": [0.98, 1.54]}, "top_over_the_lowest_form_eV": {"r²SCAN": 3.34}}, {"hop": 3, "between_forms": ["one that isn't listed", "B"], "atoms_that_move_A": [["Ir", 2.46], ["Ar", 1.27]], "Ar_at_the_top": {"height_A": -0.72, "neighbours_A": {"Ti": [2.34, 2.59], "Ir": [2.72, 2.73, 2.93, 3.01], "N": [3.06]}, "next_atom_beyond_those_A": 3.08, "Voronoi_volume_A3": 17.0, "Bader_charge_e": -0.17}, "top_over_the_lowest_form_eV": {"r²SCAN": 3.36}}], "lowest_route_along_[-101]": {"hops_in_a_repeat": 21, "repeat_A": {"[-101]": 5.44, "[1-21]": 9.42}, "highest_hop": 3, "migration_barrier_eV": {"r²SCAN": 3.36, "PBEsol": 3.45, "RPBE": 3.1}}, "lowest_route_along_[1-21]": {"hops_in_a_repeat": 21, "repeat_A": {"[-101]": 5.44, "[1-21]": 9.42}, "highest_hop": 3, "migration_barrier_eV": {"r²SCAN": 3.36, "PBEsol": 3.45, "RPBE": 3.1}}}, {"defect": "Ar as an interstitial, or on a site beside an interstitial Ir atom", "not_calculated": "The learned potential put this defect's forms, and any routes that it found, over 1 eV above another's."}], "result": {"in the perfect crystal": {"carried_in_r²SCAN_by": "Ar in place of Ir, with one Ir vacancy", "activation_energy_eV": {"r²SCAN": 3.17, "PBEsol": 3.46, "RPBE": 2.95}}, "along [-101]": {"carried_in_r²SCAN_by": "Ar in place of Ir, with one Ir vacancy", "activation_energy_eV": {"r²SCAN": 3.36, "PBEsol": 3.45, "RPBE": 3.1}}, "along [1-21]": {"carried_in_r²SCAN_by": "Ar in place of Ir, with one Ir vacancy", "activation_energy_eV": {"r²SCAN": 3.36, "PBEsol": 3.45, "RPBE": 3.1}}, "segregation_energy_eV_negative_if_bound": {"r²SCAN": -1.52, "PBEsol": -1.55, "RPBE": -1.5}, "easiest_top_over_the_lowest_state_in_the_perfect_crystal_eV": {"r²SCAN": 1.84, "PBEsol": 1.9, "RPBE": 1.6}, "easiest_direction_less_the_perfect_crystal_eV": {"r²SCAN": 0.2, "PBEsol": -0.01, "RPBE": 0.15}, "agreement": "In r²SCAN and RPBE the activation energy is higher along the interface. In PBEsol the difference is within 0.05 eV of zero. They span 0.21 eV, or 105% of the largest.", "with_the_segregation_energy_counted": {"about": "That difference plus the segregation energy is the change in the activation energy of the flux of Ar, while it's dilute and in equilibrium with the perfect crystal. A strongly bound one soon fills its sites, and then gains less.", "easiest_direction_less_the_perfect_crystal_eV": {"r²SCAN": -1.32, "PBEsol": -1.56, "RPBE": -1.34}, "agreement": "The methods agree on the sign. In r²SCAN, PBEsol and RPBE that flux has a lower activation energy along the interface. They span 0.24 eV, or 15% of the largest."}, "log10_rates": {"about": "The common logarithm of (kT/h) exp(−E/kT), per second, with that activation energy as E. The prefactor is assumed, and entropies and correlation are left out, so it may be off by a few powers of ten.", "at_100_C": {"easiest direction": {"r²SCAN": -32.5, "PBEsol": -33.7, "RPBE": -29.0, "spread": 4.7}, "perfect crystal": {"r²SCAN": -29.9, "PBEsol": -33.8, "RPBE": -27.0, "spread": 6.8}}, "at_400_C": {"easiest direction": {"r²SCAN": -12.0, "PBEsol": -12.7, "RPBE": -10.1, "spread": 2.6}, "perfect crystal": {"r²SCAN": -10.6, "PBEsol": -12.8, "RPBE": -8.9, "spread": 3.9}}}}, "structures": {"of": "Ar in place of Ir, with one Ir vacancy, at the interface, relaxed in r²SCAN", "cell_A": [[10.8748, 0.0, 0.0], [-5.4374, 9.4178, 0.0], [5.4374, -3.1393, 22.7769]], "interface_at_z_A": 11.39, "symbols": "N N N N N N N N N N N N N Ti Ti Ti Ti Ti Ti Ti Ti Ti Ti Ti Ti Ti Ir Ir Ir Ir Ir Ir Ir Ir Ir Ir Ir Ir Ir Ir Ir Ir Ti Ti Ti Ti Ti Ti Ti Ti Ti Ti Ti Ti Ti N N N N N N N N N N N N N Ti Ti Ti Ti Ti Ti Ti Ti Ti Ti Ti Ti Ti N N N N N N N N N N N N N Ti Ti Ti Ti Ti Ti Ti Ti Ti Ti Ti Ti Ti Ir Ir Ir Ir Ir Ir Ir Ir Ir Ir Ir Ir Ir Ir Ir Ir Ir Ir Ir Ir Ir Ir Ir Ir Ir Ir Ir Ir Ir Ir Ir Ir Ir Ir Ir Ir Ir Ir Ir Ir Ir Ir Ir Ir Ir Ir Ir Ir Ir Ir Ir Ir Ir Ir Ir Ir Ir Ir Ir Ir Ir Ir Ir Ir Ir Ir Ir Ir Ir Ir Ir Ir Ir Ir Ir Ir Ir Ir Ar", "lowest_form_A": [[10.06, 3.41, 18.51], [12.15, 1.18, 18.54], [2.07, 4.09, 18.52], [14.24, -1.0, 18.51], [4.22, 1.89, 18.58], [4.96, 4.81, 18.58], [-0.0, 6.28, 18.48], [6.3, -0.26, 18.52], [7.12, 2.71, 18.58], [7.94, 5.58, 18.52], [8.32, -2.42, 18.51], [9.21, 0.51, 18.54], [11.26, -1.7, 18.54], [8.82, 2.23, 19.69], [10.87, -0.0, 19.68], [11.68, 2.86, 19.7], [12.95, -2.13, 19.7], [2.96, 0.66, 19.69], [3.66, 3.53, 19.69], [9.62, 5.13, 19.69], [5.07, -1.48, 19.69], [5.98, 1.4, 19.69], [6.66, 4.48, 19.69], [1.62, 5.77, 19.69], [8.0, -0.73, 19.7], [4.53, 6.53, 19.69], [-0.0, 6.28, 21.84], [4.01, -0.76, 21.88], [2.68, 1.65, 21.89], [1.41, 3.98, 21.88], [2.77, 6.32, 21.88], [6.72, -0.77, 21.88], [5.36, 1.6, 22.01], [4.14, 3.97, 22.01], [5.53, 6.27, 21.89], [9.54, -0.8, 21.83], [8.1, 1.49, 21.89], [6.81, 3.85, 22.01], [8.18, 6.21, 21.88], [12.23, -0.75, 21.83], [10.84, 1.55, 21.83], [9.53, 3.86, 21.88], [7.53, 7.16, 12.47], [9.64, 4.92, 12.53], [4.87, -1.34, 12.41], [0.9, 2.86, 12.49], [1.89, 5.73, 12.45], [7.94, -0.66, 12.5], [2.87, 0.71, 12.49], [3.81, 3.62, 12.49], [4.66, 6.54, 12.46], [10.89, -0.01, 12.52], [5.81, 1.46, 12.47], [6.7, 4.28, 12.5], [8.81, 2.12, 12.5], [-1.65, 6.72, 13.59], [0.49, 4.58, 13.59], [1.25, 7.48, 13.53], [2.55, 2.39, 13.68], [3.4, 5.3, 13.67], [9.62, -1.2, 13.64], [4.59, 0.23, 13.65], [5.45, 3.12, 13.7], [6.27, 5.99, 13.67], [12.55, -0.54, 13.64], [7.52, 0.99, 13.67], [8.37, 3.83, 13.68], [10.49, 1.68, 13.66], [7.96, 5.54, 14.84], [10.07, 3.36, 14.86], [0.04, 6.28, 14.76], [12.15, 1.19, 14.88], [2.1, 4.09, 14.84], [2.93, 7.0, 14.83], [3.35, -1.0, 14.84], [4.2, 1.9, 14.86], [5.01, 4.82, 14.86], [11.29, -1.71, 14.86], [6.28, -0.26, 14.82], [7.12, 2.66, 14.86], [9.21, 0.49, 14.87], [9.64, 5.07, 16.07], [11.73, 2.89, 16.09], [1.68, 5.79, 16.06], [2.94, 0.7, 16.1], [3.77, 3.6, 16.11], [4.59, 6.51, 16.1], [5.03, -1.47, 16.05], [5.86, 1.44, 16.1], [6.69, 4.34, 16.11], [12.97, -2.19, 16.08], [7.94, -0.73, 16.08], [8.8, 2.18, 16.1], [10.88, -0.01, 16.09], [8.37, 3.87, 17.34], [10.47, 1.69, 17.32], [0.43, 4.59, 17.32], [12.55, -0.51, 17.32], [2.51, 2.39, 17.33], [3.34, 5.3, 17.34], [9.2, 6.74, 17.32], [4.61, 0.23, 17.34], [5.44, 3.14, 17.38], [6.26, 6.04, 17.33], [6.69, -1.93, 17.32], [7.54, 0.97, 17.33], [9.61, -1.2, 17.31], [-4.09, 8.67, 1.39], [-0.03, 1.56, 1.39], [-1.41, 3.93, 1.41], [-2.74, 6.34, 1.41], [-1.35, 8.68, 1.41], [2.69, 1.58, 1.37], [1.31, 3.9, 1.41], [-0.01, 6.29, 1.44], [1.39, 8.62, 1.4], [5.45, 1.58, 1.37], [4.06, 3.91, 1.37], [2.73, 6.25, 1.41], [4.09, 8.63, 1.39], [8.15, 1.56, 1.37], [6.77, 3.95, 1.37], [5.43, 6.3, 1.38], [-2.73, 7.88, 3.61], [1.35, 0.82, 3.62], [-0.04, 3.15, 3.61], [-1.39, 5.51, 3.61], [-0.01, 7.87, 3.61], [4.07, 0.82, 3.6], [2.7, 3.15, 3.6], [1.34, 5.49, 3.62], [2.71, 7.85, 3.6], [6.78, 0.8, 3.6], [5.42, 3.15, 3.6], [4.07, 5.5, 3.6], [5.42, 7.86, 3.61], [9.49, 0.79, 3.6], [8.12, 3.15, 3.6], [6.78, 5.51, 3.6], [-1.39, 7.1, 5.8], [2.71, 0.03, 5.82], [1.34, 2.38, 5.84], [-0.03, 4.71, 5.81], [1.34, 7.08, 5.82], [5.44, 0.02, 5.83], [4.06, 2.37, 5.84], [2.69, 4.72, 5.83], [4.05, 7.08, 5.81], [8.15, 0.02, 5.82], [6.77, 2.37, 5.83], [5.4, 4.73, 5.83], [6.76, 7.1, 5.81], [10.86, 0.03, 5.81], [9.49, 2.37, 5.82], [8.11, 4.73, 5.82], [-0.08, 6.28, 7.94], [4.1, -0.75, 8.04], [2.71, 1.6, 8.06], [1.3, 3.97, 8.08], [2.68, 6.29, 8.04], [6.79, -0.79, 8.04], [5.43, 1.58, 8.06], [4.03, 3.94, 8.06], [5.38, 6.29, 8.04], [9.52, -0.75, 8.01], [8.12, 1.59, 8.04], [6.74, 3.96, 8.02], [8.1, 6.36, 7.99], [12.23, -0.73, 8.04], [10.84, 1.61, 8.05], [9.46, 3.96, 8.02], [4.11, 0.78, 10.31], [2.63, 3.14, 10.31], [3.94, 5.46, 10.3], [2.91, 7.87, 10.25], [6.82, 0.74, 10.29], [5.39, 3.14, 10.35], [6.68, 5.57, 10.31], [5.49, 7.91, 10.35], [9.51, 0.8, 10.38], [8.07, 3.18, 10.32], [-1.6, 5.48, 10.19], [-2.69, 7.93, 10.26], [1.32, 0.84, 10.34], [-0.12, 3.21, 10.32], [0.61, 6.77, 10.62]], "top_of_the_easiest_route_A": [[10.06, 3.41, 18.51], [12.15, 1.18, 18.54], [2.07, 4.09, 18.52], [14.24, -1.0, 18.51], [4.22, 1.89, 18.58], [4.96, 4.81, 18.58], [-0.0, 6.28, 18.48], [6.3, -0.26, 18.52], [7.12, 2.71, 18.58], [7.94, 5.58, 18.52], [8.32, -2.42, 18.51], [9.21, 0.51, 18.54], [11.26, -1.7, 18.54], [8.82, 2.23, 19.69], [10.87, -0.0, 19.68], [11.68, 2.86, 19.7], [12.95, -2.13, 19.7], [2.96, 0.66, 19.69], [3.66, 3.53, 19.69], [9.62, 5.13, 19.69], [5.07, -1.48, 19.69], [5.98, 1.4, 19.69], [6.66, 4.48, 19.69], [1.62, 5.77, 19.69], [8.0, -0.73, 19.7], [4.53, 6.53, 19.69], [-0.0, 6.28, 21.84], [4.01, -0.76, 21.88], [2.68, 1.65, 21.89], [1.41, 3.98, 21.88], [2.77, 6.32, 21.88], [6.72, -0.77, 21.88], [5.36, 1.6, 22.01], [4.14, 3.97, 22.01], [5.53, 6.27, 21.89], [9.54, -0.8, 21.83], [8.1, 1.49, 21.89], [6.81, 3.85, 22.01], [8.18, 6.21, 21.88], [12.23, -0.75, 21.83], [10.84, 1.55, 21.83], [9.53, 3.86, 21.88], [7.59, 7.12, 12.5], [9.71, 4.93, 12.5], [4.97, -1.47, 12.53], [0.94, 2.9, 12.47], [1.82, 5.82, 12.5], [7.96, -0.74, 12.57], [2.94, 0.68, 12.51], [3.86, 3.61, 12.48], [4.67, 6.44, 12.49], [10.98, 0.11, 12.56], [5.95, 1.42, 12.24], [6.73, 4.27, 12.49], [8.83, 2.14, 12.48], [-1.64, 6.68, 13.64], [0.51, 4.58, 13.65], [1.25, 7.46, 13.64], [2.59, 2.38, 13.66], [3.42, 5.29, 13.68], [9.66, -1.22, 13.6], [4.64, 0.22, 13.62], [5.49, 3.07, 13.64], [6.31, 5.98, 13.69], [12.58, -0.54, 13.64], [7.55, 0.96, 13.69], [8.41, 3.83, 13.67], [10.52, 1.7, 13.66], [7.98, 5.52, 14.85], [10.09, 3.34, 14.86], [0.04, 6.25, 14.83], [12.19, 1.19, 14.88], [2.15, 4.08, 14.85], [2.97, 6.99, 14.86], [3.34, -1.01, 14.86], [4.25, 1.89, 14.82], [5.05, 4.8, 14.86], [11.31, -1.71, 14.83], [6.28, -0.24, 14.83], [7.14, 2.63, 14.84], [9.24, 0.47, 14.88], [9.64, 5.05, 16.08], [11.75, 2.89, 16.09], [1.7, 5.78, 16.08], [2.96, 0.7, 16.09], [3.8, 3.59, 16.1], [4.61, 6.5, 16.09], [5.04, -1.46, 16.08], [5.88, 1.44, 16.1], [6.71, 4.32, 16.11], [12.98, -2.2, 16.09], [7.96, -0.73, 16.09], [8.81, 2.17, 16.1], [10.9, -0.02, 16.09], [8.37, 3.87, 17.34], [10.48, 1.69, 17.32], [0.43, 4.58, 17.33], [12.55, -0.51, 17.32], [2.53, 2.39, 17.33], [3.34, 5.3, 17.34], [9.21, 6.75, 17.34], [4.62, 0.22, 17.34], [5.44, 3.13, 17.37], [6.27, 6.04, 17.33], [6.7, -1.93, 17.33], [7.55, 0.97, 17.32], [9.62, -1.21, 17.32], [-4.11, 8.67, 1.38], [-0.06, 1.58, 1.38], [-1.43, 3.94, 1.4], [-2.76, 6.34, 1.4], [-1.37, 8.68, 1.4], [2.67, 1.58, 1.37], [1.29, 3.91, 1.4], [-0.03, 6.29, 1.44], [1.37, 8.63, 1.4], [5.43, 1.59, 1.37], [4.04, 3.92, 1.37], [2.71, 6.26, 1.41], [4.07, 8.64, 1.38], [8.13, 1.57, 1.37], [6.75, 3.96, 1.37], [5.41, 6.31, 1.37], [-2.77, 7.89, 3.6], [1.3, 0.82, 3.59], [-0.07, 3.16, 3.61], [-1.42, 5.52, 3.61], [-0.04, 7.88, 3.61], [4.03, 0.82, 3.6], [2.66, 3.16, 3.61], [1.31, 5.52, 3.62], [2.68, 7.86, 3.6], [6.75, 0.81, 3.6], [5.39, 3.17, 3.6], [4.03, 5.51, 3.6], [5.39, 7.87, 3.6], [9.46, 0.81, 3.59], [8.09, 3.17, 3.59], [6.74, 5.53, 3.59], [-1.44, 7.11, 5.81], [2.66, 0.05, 5.8], [1.28, 2.37, 5.81], [-0.08, 4.74, 5.81], [1.29, 7.1, 5.82], [5.39, 0.05, 5.81], [4.03, 2.39, 5.81], [2.64, 4.72, 5.81], [4.0, 7.1, 5.82], [8.09, 0.06, 5.81], [6.74, 2.4, 5.81], [5.36, 4.75, 5.81], [6.71, 7.12, 5.82], [10.8, 0.03, 5.82], [9.45, 2.39, 5.83], [8.07, 4.76, 5.82], [-0.1, 6.32, 7.99], [4.04, -0.69, 8.0], [2.67, 1.62, 8.02], [1.25, 3.93, 8.0], [2.63, 6.28, 8.02], [6.75, -0.72, 8.04], [5.39, 1.64, 8.03], [4.0, 3.96, 8.02], [5.32, 6.33, 8.04], [9.38, -0.74, 8.01], [8.07, 1.65, 8.04], [6.69, 3.99, 8.02], [8.01, 6.38, 8.02], [12.16, -0.71, 8.05], [10.79, 1.58, 8.06], [9.4, 3.99, 8.04], [1.07, 5.38, 10.26], [-0.08, 7.91, 10.16], [4.07, 0.85, 10.26], [2.59, 3.14, 10.3], [3.85, 5.43, 10.3], [2.46, 7.67, 10.3], [5.34, 3.23, 10.29], [6.63, 5.66, 10.31], [8.16, 0.81, 10.56], [7.98, 3.39, 10.31], [-1.53, 5.66, 10.22], [-2.71, 8.0, 10.29], [1.35, 0.94, 10.36], [-0.29, 3.05, 10.31], [5.1, 8.23, 10.67]]}, "notes_on_the_results": {"doubts": ["For Ar in place of Ir, with one Ir vacancy, at the interface: the host can rebuild around it into a structure that is 0.41 eV lower in r²SCAN, at the relaxations' settings. That was set aside, so its forms here are only metastable, and a route through rebuilt ones might have a lower top."]}, "run_times": ["search for forms and paths on the learned potential PET-MAD, 16 runs (107 to 187 atoms): 2 to 790 s each on 8 vCPUs (AMD EPYC, Intel Xeon).", "search for forms and paths on the learned potential PET-MAD, 2 runs (186 to 188 atoms): 5,559 to 11,039 s each on 16 vCPUs (AMD EPYC).", "force constants on the learned potential PET-MAD, from which DFT's optimiser starts, 10 runs (186 to 187 atoms): 56 to 528 s each on 8 vCPUs (AMD EPYC, Intel Xeon).", "r²SCAN relaxations of forms, paths and saddles in the DFT code, 14 runs (186 to 187 atoms): 18 to 262 s each on one H100.", "r²SCAN single point, with a search for lower electronic states, in the DFT code, 11 runs (107 to 187 atoms): 42 to 99 s each on one H100.", "PBEsol stresses of the perfect crystal, for its lattice, in the DFT code (1 atoms): 5 s on 16 vCPUs (AMD EPYC).", "PBEsol single point, with a search for lower electronic states, in the DFT code, 7 runs (107 to 187 atoms): 22 to 49 s each on one H100.", "RPBE stresses of the perfect crystal, for its lattice, in the DFT code (1 atoms): 5 s on 16 vCPUs (AMD EPYC).", "RPBE single point, with a search for lower electronic states, in the DFT code, 7 runs (107 to 187 atoms): 23 to 47 s each on one H100.", "r²SCAN single point, with a search for lower electronic states, in the DFT code, 2 runs (108 to 187 atoms): 49 to 126 s each on one H200.", "PBEsol single point, with a search for lower electronic states, in the DFT code, 2 runs (108 to 187 atoms): 20 to 70 s each on one H200.", "RPBE single point, with a search for lower electronic states, in the DFT code, 2 runs (108 to 187 atoms): 27 to 78 s each on one H200.", "r²SCAN relaxations of forms, paths and saddles in the DFT code, 4 runs (107 to 108 atoms): 399 to 800 s each on 8 vCPUs (AMD EPYC 9755)."]}